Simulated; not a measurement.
{"material": "Pca2₁ ZrO₂(210) on P-6m2 WN(0001)", "what": "A dielectric film's permittivity, and the inverse capacitance of its ideal interface, calculated in r²SCAN+rVV10", "check_against_measurements": "The interface capacitance from this method failed its check against measurements, so it is only an ideal, abrupt interface's and shouldn't be taken for a real device's. On six measured capacitors it did worse than guessing, being about 60 m²/F too low for two of amorphous Al₂O₃, for which sapphire stood in, and from 7 too low to 9 too high for the others. The permittivities were far better than guessing, but also missed the bars that were set beforehand: the static one through a few crystals with soft modes, and the electronic one narrowly.", "cell": {"method": "Both lattices are from r²SCAN+rVV10 in VASP, and the electrode is strained to fit the film. This is the pair's smallest fit, whose faces needn't be those that would grow. The learned potential PET-MAD, with D3's dispersion, relaxed 32 placings and chose the endings and how the two lie. r²SCAN+rVV10 in our DFT code then relaxed the stack to 0.01 eV/Å, within any symmetry that it nearly had, and with the electrode's last 3 Å held where that potential left it. The DFT runs have no spin. It wasn't searched for unstable modes, and nothing tests whether the two would react.", "film": {"bulk_lattice_lengths_A": [5.272, 5.064, 5.085], "atoms": 108, "thickness_between_outer_atoms_A": 20.4, "plane_at_the_interface_before_relaxing": "2 O and 2 Zr"}, "electrode": {"bulk_lattice_lengths_A": [2.845, 2.845, 2.888], "atoms": 64, "thickness_between_outer_atoms_A": 9.8, "plane_at_the_interface_before_relaxing": "8 W", "strain_in_the_plane": "+3.2% and +0.3%"}, "shortest_distance_across": "1.96 Å, from the electrode's W to the film's O"}, "definitions": "The permittivity is along the film's normal. For a film of thickness t, 1/C per area is t/(ε ε₀) plus this one interface's inverse capacitance, and a capacitor's other interface adds its own. t counts from where the film would begin if all its atoms had the density of its middle, and each Å by which that plane is moved into the film adds 11.29/ε m²/F. A negative value only means that the film acts thinner than t. The added oxide thickness is the same quantity in Å of SiO₂. The electrode's imperfect screening is included. A small part of that, the Fermi level's rise within its bands, was worked out from its levels outside the program. Here t counts from 1.50 Å above the electrode's highest atom. Our DFT code's own output counts t from the input's dielectric_boundary, midway between the two sides, and lacks that small part, so it prints another value.", "with_relaxed_ions": {"method": "r²SCAN+rVV10, on 5×3 k-points with 0.15 eV of Gaussian smearing. A charged sheet over the film draws in 3×10¹² electrons per cm², and the values come from a straight line through the potential's change in the film. The ions relax in its field, at 0 K, with the film free along its normal and in shear but clamped in its plane. Constant forces cancel those that the first relaxation left.", "program": "Our DFT code (PAW, 500 eV)", "known_error": "The permittivity was a median of 4% from measurements at room temperature, on 39 crystals, but four of the five measured above 30 came out 18 to 110% too high. The inverse capacitance failed its check, and in trials on about 40 stacks a thicker film, a tighter relaxation or an electrode's finer k-mesh moved it by up to 0.8 m²/F, but for one that then fell into another structure.", "warnings": ["Some of these results are doubtful; see the notes after them."], "why_null": "The film is too thin or uneven for one permittivity, which varies by 3% in its middle.", "errors_from_the_lines_bend_and_any_leak_alone": {"permittivity": 0.8, "inverse_capacitance_m2_per_F": 0.2}, "static_permittivity": null, "inverse_interface_capacitance_m2_per_F": -1.8, "added_oxide_thickness_A": -0.6, "notes_on_the_results": {"warnings": ["The gate stack's results may be inaccurate because the permittivity varies by 3.4% near the middle of the film. Use a thicker film of one material."]}}, "with_frozen_ions": {"method": "r²SCAN+rVV10, on 5×3 k-points with 0.15 eV of Gaussian smearing. A charged sheet over the film draws in 3×10¹² electrons per cm², and the values come from a straight line through the potential's change in the film. The ions are frozen.", "program": "Our DFT code (PAW, 500 eV)", "known_error": "The permittivity was 5% too high on average, against 36 measured crystals. This inverse capacitance wasn't compared with measurements. A k-mesh twice as fine moved it by up to 0.3 m²/F on ten electrodes. VASP repeated it within 0.5 on five of the six stacks that had a value in both codes.", "errors_from_the_lines_bend_and_any_leak_alone": {"permittivity": 0.02, "inverse_capacitance_m2_per_F": 0.1}, "electronic_permittivity": 4.98, "inverse_interface_capacitance_m2_per_F": 0.4, "added_oxide_thickness_A": 0.1}, "bulk_crystal": {"method": "The dielectric response of the film's bulk crystal in r²SCAN+rVV10, along the film's normal, at 0 K and in a fixed cell", "program": "our DFT code", "known_error": "Against measurements, the electronic value was 5% too high on average (41 crystals). The static one was a median of 5% off (43), but up to 60% too high where a mode is soft, and over three times too high in rutile.", "pressure_at_this_lattice_GPa": -0.3, "static_permittivity": 22.7, "electronic_permittivity": 5.02}, "structure": {"about": "As relaxed above. The first 108 atoms are the film's.", "cell_in_the_plane_A": [[5.085, 0.0], [0.0, 11.418]], "symbols": "O Zr Zr O O O O O O Zr Zr O O Zr Zr O O O O O O Zr Zr O O Zr Zr O O O O O O Zr Zr O O Zr Zr O O O O O O Zr Zr O O Zr Zr O O O O O O Zr Zr O O Zr Zr O O O O O O Zr Zr O O Zr Zr O O O O O O Zr Zr O O Zr Zr O O O O O O Zr Zr O O Zr Zr O O O O O O Zr Zr O N W N W N W N W N W N W N W N W N W N W N W N W N W N W N W N W N W N W N W N W N W N W N W N W N W N W N W N W N W N W N W N W", "positions_A": "0.91 1.85 38.11; 2.06 0.48 37.30; 0.13 6.16 37.48; 1.17 7.69 38.14; 1.35 4.56 37.34; 3.95 4.42 37.16; 0.90 10.30 37.15; 3.42 10.22 37.03; 3.49 6.91 36.73; 2.24 8.59 36.69; 0.11 2.92 36.60; 3.49 1.61 36.40; 0.95 6.48 35.66; 2.63 5.05 35.73; 4.84 10.56 35.45; 0.98 1.01 35.59; 1.11 8.97 35.00; 3.67 8.87 34.76; 1.33 3.55 34.92; 3.88 3.48 34.71; 3.20 11.33 34.37; 2.61 1.85 34.36; 5.00 7.37 34.06; 3.30 6.16 34.08; 0.63 10.79 33.37; 2.43 9.65 33.26; 0.01 3.75 33.03; 0.73 5.64 33.04; 1.26 2.04 32.75; 3.81 1.95 32.52; 1.21 8.08 32.52; 3.76 7.97 32.32; 3.27 4.37 32.06; 2.52 6.27 32.07; -0.01 0.42 31.78; 3.23 10.72 31.74; 0.72 3.82 30.99; 2.54 2.67 30.95; -0.02 8.22 30.67; 0.71 10.13 30.69; 1.25 6.52 30.38; 3.79 6.43 30.17; 1.25 1.16 30.21; 3.79 1.06 30.01; 3.25 8.88 29.71; 2.52 10.78 29.71; -0.01 4.91 29.43; 3.26 3.77 29.40; 0.71 8.31 28.65; 2.53 7.16 28.62; -0.01 1.31 28.34; 0.72 3.21 28.33; 1.24 11.03 28.04; 3.79 10.93 27.83; 1.25 5.64 27.87; 3.79 5.53 27.66; 3.27 1.95 27.37; 2.53 3.84 27.36; -0.02 9.40 27.09; 3.26 8.25 27.06; 0.73 1.40 26.31; 2.53 0.23 26.27; -0.01 5.79 25.99; 0.73 7.70 26.01; 1.25 4.11 25.70; 3.79 4.01 25.45; 1.24 10.13 25.55; 3.78 10.01 25.31; 3.30 6.45 24.99; 2.52 8.32 25.02; -0.01 2.47 24.76; 3.29 1.31 24.72; 0.78 5.93 23.99; 2.53 4.74 23.89; -0.01 10.28 23.66; 0.76 0.75 23.69; 1.25 8.63 23.38; 3.80 8.49 23.07; 1.26 3.19 23.24; 3.80 3.06 22.91; 3.35 10.96 22.62; 2.52 1.38 22.69; 5.08 6.95 22.41; 3.36 5.75 22.33; 0.80 10.42 21.65; 2.51 9.19 21.55; 0.07 3.35 21.33; 0.90 5.20 21.49; 1.27 1.68 21.07; 3.83 1.62 20.63; 1.25 7.67 20.95; 3.76 7.48 20.46; 3.77 4.25 20.03; 2.43 5.81 20.28; 5.06 -0.02 20.12; 3.29 10.28 20.02; 1.23 3.68 19.41; 2.60 2.21 19.10; 4.93 7.86 18.83; 0.73 9.65 19.09; 1.11 6.28 18.79; 3.71 6.16 17.87; 1.22 0.77 18.71; 3.68 0.55 17.84; 3.54 8.85 17.71; 2.30 10.46 18.02; 5.06 4.64 18.08; 3.66 3.18 17.69; 0.17 3.22 6.00; 3.59 3.21 7.10; 0.23 3.21 8.65; 3.63 3.21 10.01; 0.23 3.22 11.43; 3.61 3.21 12.81; 0.11 3.17 14.26; 3.60 3.21 15.71; 0.17 6.07 6.00; 3.59 6.07 7.10; 0.23 6.06 8.65; 3.64 6.07 10.01; 0.24 6.06 11.43; 3.63 6.06 12.83; 0.09 6.06 14.28; 3.61 6.11 15.80; 2.71 4.64 6.00; 1.04 4.64 7.10; 2.77 4.64 8.65; 1.07 4.64 10.00; 2.73 4.64 11.40; 1.09 4.63 12.89; 2.83 4.64 14.17; 1.08 4.61 15.51; 0.17 8.92 6.00; 3.59 8.92 7.10; 0.23 8.92 8.65; 3.62 8.92 10.01; 0.23 8.92 11.38; 3.60 8.91 12.83; 0.13 8.91 14.17; 3.68 8.90 15.76; 2.71 7.50 6.00; 1.04 7.49 7.10; 2.77 7.49 8.65; 1.07 7.49 10.00; 2.73 7.49 11.41; 1.07 7.49 12.89; 2.83 7.50 14.23; 1.09 7.48 15.54; 0.17 0.36 6.00; 3.59 0.36 7.10; 0.23 0.36 8.65; 3.63 0.35 10.01; 0.22 0.35 11.38; 3.59 0.36 12.84; 0.14 0.37 14.16; 3.70 0.42 15.78; 2.71 10.35 6.00; 1.04 10.35 7.10; 2.77 10.35 8.65; 1.07 10.35 9.99; 2.73 10.35 11.43; 1.05 10.34 12.86; 2.92 10.36 14.31; 1.15 10.34 15.46; 2.71 1.79 6.00; 1.04 1.78 7.10; 2.77 1.78 8.65; 1.07 1.79 10.00; 2.74 1.78 11.41; 1.08 1.78 12.86; 2.80 1.76 14.24; 1.10 1.76 15.57"}, "run_times": ["structure search with the learned potential PET-MAD and D3 (172 atoms): 311 s on 16 vCPUs (Intel Xeon).", "r²SCAN+rVV10 relaxation of the stack in our DFT code (172 atoms): 473 s on 32 vCPUs (AMD EPYC).", "r²SCAN+rVV10 gating of the stack with frozen ions in our DFT code (172 atoms): 783 s on 32 vCPUs (AMD EPYC).", "r²SCAN+rVV10 gating of the stack with relaxed ions in our DFT code (172 atoms): 4,819 s on 60 vCPUs (AMD EPYC).", "r²SCAN+rVV10 dielectric response of the bulk crystal in our DFT code (12 atoms): 41 s on 16 vCPUs (AMD EPYC)."]}